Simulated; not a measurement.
{"formula": "AcScO3", "space_group": "Imma", "property": "effective masses", "method": {"name": "r²SCAN without spin–orbit coupling or phonons, as the bare bands' conductivity masses, averaged over each edge's carriers at 300 K", "program": "The DFT code and BoltzTraP2 26.3.1", "known_error": "In our tests against HSE06 with spin–orbit coupling, r²SCAN's mean masses were 8% off for the electrons of 12 semiconductors and 13% off for the holes of nine, which were mostly too light."}, "notes": ["A carrier's mass is the harmonic mean over directions.", "The distance to the next band is the least at one k-point, among the states within 0.1 eV of the edge.", "Spin–orbit coupling on its heavy atoms can change the masses markedly.", "The remaining notes are on the crystal's structure and ground state.", "The gap in r²SCAN is typically 20 to 30% too narrow, by our tests."], "values": {"electron_mass_mₑ": 0.97, "electron_masses_by_direction_mₑ": {"along a": 0.56, "along c": 0.93, "along b": 4.2}, "electron_density_of_states_mass_mₑ": 1.2, "effective_density_of_conduction_states_at_300_K_per_cm3": 3.4e+19, "conduction_bottom_at": "Γ", "distance_to_the_next_conduction_band_eV": 0.15, "hole_mass_mₑ": 1.5, "hole_masses_by_direction_mₑ": {"along a": 0.87, "along c": 2.0, "along b": 2.8}, "hole_density_of_states_mass_mₑ": 1.5, "effective_density_of_valence_states_at_300_K_per_cm3": 4.8e+19, "valence_top_at": "Γ", "distance_to_the_next_valence_band_eV": 0.07}, "structure": {"cell": {"a": 5.786, "b": 8.199, "c": 5.847}, "sites": [["Sc", "4a", 0, 0, 0], ["Ac", "4e", 0, 0.25, 0.4903], ["O", "4e", 0, 0.25, 0.9149], ["O", "8g", 0.25, 0.0478, 0.25]], "relaxed_in": "r²SCAN", "starting_structure": "a calculated one from the Alexandria database"}, "ground_state": {"method": "r²SCAN", "program": "dft", "energy_above_hull_meV_per_atom": 0, "magnetic_order": "none"}, "run_times": {"this_property": ["r²SCAN single point with band energies (10 atoms, 4×4×4 k-mesh, bands at 64 k-points): 17 s on 4 vCPUs (Intel Xeon).", "r²SCAN single point with band energies, 4 runs (10 atoms, 4×4×4 k-mesh): from 11 s (bands at 278 k-points) to 18 s (bands at 320 k-points) on 16 vCPUs (Intel Xeon), summing to 56 s.", "BoltzTraP2, band interpolation and Boltzmann transport (10 atoms, 7 bands, 564 irreducible k-points): 6 s on 4 vCPUs (AMD EPYC).", "Together these used 16 vCPU-minutes."]}}